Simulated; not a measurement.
{"formula": "MoPt2", "space_group": "Immm", "property": "phonon-limited electrical resistivity", "method": {"name": "An attempt at harmonic phonons and their coupling to the electrons by linear response in r²SCAN, without spin–orbit coupling", "program": "dft", "known_error": "In our tests, several metals that have been made had an imaginary phonon in PBEsol, and of the 48 that didn't, three had one in r²SCAN."}, "values": {"resistivity_300K_microohm_cm": null}, "structure": {"cell": {"a": 2.761, "b": 3.952, "c": 8.308}, "sites": [["Mo", "2a", 0, 0, 0], ["Pt", "4i", 0, 0, 0.3367]], "relaxed_in": "r²SCAN", "starting_structure": "a calculated one from the Materials Project"}, "ground_state": {"method": "r²SCAN", "program": "dft", "energy_above_hull_meV_per_atom": 0, "magnetic_order": "none"}, "notes_on_the_results": {"notes": ["No value is given. In r²SCAN it has an imaginary harmonic phonon, of 12.7i meV at q = (0.5, 0.5, 0) in the reciprocal axes of the cell that is given. The crystal may distort, or be held by its atoms' own motion, or the functional may be wrong. In that phonon, Mo has 95% of the atoms' mean square displacement. That displacement is 93% along a. Of the mean square motion between Mo and its nearest neighbours (Pt and Mo), 50% is along the bonds and the rest across them. The run stops at the first phonon past about 2.5i meV, so any that it hadn't reached may be more strongly imaginary. Spin–orbit coupling is left out, which may matter with Pt."]}, "run_times": {"this_property": ["r²SCAN single point (3 atoms, 192 k-points): 5 s on 4 vCPUs (AMD EPYC).", "r²SCAN relaxation (3 atoms, 960 k-points, 4 steps): 10 s on 4 vCPUs (AMD EPYC).", "r²SCAN relaxation (3 atoms, 4,608 k-points, 4 steps): 12 s on 16 vCPUs (AMD EPYC).", "r²SCAN DFPT electron–phonon coupling with its ground state, Boltzmann resistivity and Eliashberg equations, stopped early after an imaginary phonon (3 atoms, 864 k-points, 32-point q-mesh): 5.9 min on 60 vCPUs (AMD EPYC).", "Together these used 6.0 vCPU-hours."]}}